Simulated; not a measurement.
{"formula": "BiRuSe", "space_group": "P2_1/c", "property": "self-trapping of a carrier as a small polaron", "of": {"carrier": "electron"}, "method": {"name": "r²SCAN supercell at one k-point, searched from several distortions in PBEsol, with the carrier's self-interaction avoided by taking its energy from an orbital of the distorted, neutral cell and its forces from a run with a twentieth of it", "program": "VASP 6.6.1, with our DFT code for the permittivities", "known_error": "In 34 cases in oxides and halides, of which only three were free holes, it agreed with measurement on whether a carrier traps itself."}, "notes": ["A starting distortion around a single atom was calculated for Ru and Bi, and for no other element.", "The values leave out spin–orbit coupling.", "The remaining notes are on the crystal's structure and ground state.", "Without spin–orbit coupling, the gap in r²SCAN of a compound of Pb, Bi or Po can be far wider than the real one, as it is in PbTe and Bi₂Te₃."], "structure": {"cell": {"a": 6.55, "b": 6.444, "c": 6.568, "beta": 113.34}, "sites": [["Bi", "4e", 0.145, 0.1375, 0.3749], ["Ru", "4e", 0.2966, 0.5123, 0.3024], ["Se", "4e", 0.3524, 0.6356, 0.6761]], "relaxed_in": "r²SCAN", "starting_structure": "a calculated one, made by putting other elements into a structure from the Materials Project or the Crystallography Open Database and relaxing it with the learned potential PET-OMat"}, "values": {"trapping_energy_eV": 0.0}, "ground_state": {"method": "r²SCAN", "program": "our DFT code", "energy_above_hull_meV_per_atom": 0, "magnetic_order": "none"}, "notes_on_the_results": {"notes": ["The supercell has 48 atoms, and its images lie 9.7 Å apart. In that cell, at one mean-value k-point, away from Γ, VASP relaxed five starting distortions with PBEsol, in which none bound the electron, and then the likeliest of them with r²SCAN. In r²SCAN, at that k-point, the undistorted cell's lowest empty orbital is 74% on Ru, 16% on Bi and 10% on Se, counting only what lies within spheres about the atoms, which would miss much of it if it is s-like.", "No self-trapped electron was found. From the likeliest starting structure it spread too far to count as localised in both functionals, even when the forces that it exerts on the atoms were artificially increased. So the trapping energy is given as 0. A large polaron, wider than the cell, isn't ruled out."]}, "run_times": {"this_property": ["Our DFT code, r²SCAN single point (12 atoms, 40 k-points): 11 s on 4 vCPUs (AMD EPYC).", "Our DFT code, r²SCAN DFPT Γ-point phonons, permittivity and Born charges with their ground state (12 atoms, 150 k-points, further k-points of its own for the field's response): 4.4 min on 16 vCPUs (AMD EPYC)."]}}